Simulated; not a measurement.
{"formula": "LaPt2Al4Si", "space_group": "P4/nmm", "property": "optical response and colour of a metal", "method": {"name": "r²SCAN", "program": "dft", "known_error": "In our tests on 21 metals, its reflectance near 633 nm missed the measured one by 4 percentage points in the median, but by 19 to 28 in copper, TiN and AuAl₂, and in an earlier test by 38 in VN."}, "notes": ["The spectrum is that of independent particles, without local fields or spin–orbit coupling. The free electrons' damping isn't calculated, but taken as 0.1 eV. The transitions between bands are smeared by 0.1 eV, and their lifetimes, which would smooth peaks and dips, are left out.", "A reflectance is a flat surface's at normal incidence, and the colour is that of its mirror reflection in daylight. They and ε are means over polarisations. The film is free-standing and has that mean ε, and the sunlight is AM1.5G. The sphere is far smaller than the wavelength, and a value for a range is a mean over photon energy.", "r²SCAN misplaces the f levels of La, so the transitions from or to them are unreliable.", "The lowest plasmon is taken as the first energy at which ε₁ rises through zero with an ε₂ under 2, or under 5 if that zero is sharp. The strongest peak of energy loss can lie far higher. Over 8 eV ε₁ often grazes zero, so the plasmon can be many eV wide, and another zero could have counted. Its energy hasn't been tested against measurement."], "values": {"unscreened_plasma_energy_of_free_electrons_eV": 4.73, "least_unscreened_plasma_energy_over_polarisations_eV": 3.24, "polarisation_of_plasmon_and_onset": "across c", "lowest_plasmon_eV": 15.9, "interband_onset_eV": null, "reflectance_percent": {"450 nm": 45, "550 nm": 46, "633 nm": 45, "650 nm": 46}, "permittivity_at_633_nm": {"ε1": -0.09, "ε2": 12}, "interband_ε2": {"0.5 eV": 80, "0.75 eV": 43, "1 eV": 28, "1.25 eV": 19, "1.5 eV": 10, "2 eV": 11, "3 eV": 11, "5 eV": 8.0}, "plasmonic_quality_−ε1/ε2_at_633_nm": 0.01, "colour_CIELAB": {"L*": 73, "a*": -2, "b*": 1, "C*": 2}, "sunlight_absorbed_by_an_opaque_piece_percent": 40, "daylight_through_a_10_nm_film_percent": 33, "width_of_hyperbolic_range_eV": 0.0, "absorption_of_a_small_sphere_in_water_um2_per_um3": {"400 to 700 nm": 20, "700 to 1350 nm": 7.6}, "mean_interband_ε2_from_800_to_2500_nm": 32}, "structure": {"origin_choice": 2, "cell": {"a": 5.99, "c": 8.272}, "sites": [["La", "2a", 0.75, 0.25, 0], ["Pt", "2b", 0.75, 0.25, 0.5], ["Pt", "2c", 0.25, 0.25, 0.1461], ["Al", "8j", 0.0078, 0.0078, 0.3287], ["Si", "2c", 0.25, 0.25, 0.8548]], "relaxed_in": "r²SCAN", "starting_structure": "a guess, made by putting other elements into another crystal's structure, and relaxing or resizing it with learned potentials"}, "ground_state": {"method": "r²SCAN", "program": "dft", "energy_above_hull_meV_per_atom": 0, "magnetic_order": "none"}, "notes_on_the_results": {"notes": ["The free electrons' plasma energy is 4.73 eV (5.3 across c and 3.2 along c). The plasmon is given for light polarised across c, where the crystal conducts best. That polarisation's ε₁ first rises through zero at 3.08 eV, but with an ε₂ of 9.7 that is too damped to count as a plasmon. The lowest zero that is sharp, or has little loss, is the plasmon at 15.90 eV.", "Up to 8 eV, the mean ε₂ of the transitions between bands has a local peak of 14 at 2.4 eV. For light polarised across c, the ε₂ of the transitions between bands is already over 1 at 0.3 eV, the lowest energy that is looked at, so no onset is given. A clear window, in which it stays under 1 just above the plasmon, is looked for only where the plasmon lies under 5 eV.", "At 633 nm, by axis, ε is −2.2 + 12i across c and 4.1 + 10i along c. Depending on the polarisation, it reflects 49% across c and 38% along c, a contrast of 12 points by the unrounded values.", "The absorption of a small sphere of it in water has no strong, clear peak between 0.5 and 5 eV, but rises to 62 μm² per μm³ by 5 eV. The sphere's plasmon needs ε₁ near −3.5 and a small ε₂.", "From 1.79 eV to 3.08 eV, ε₁ is negative for one polarisation and positive for another, and that is the widest of several such stretches. But to count as hyperbolic it has to be larger in size than ε₂ in both, and no such range is 0.05 eV wide. Within that stretch it comes nearest at 1.87 eV, where ε is −2.7 + 12i across c and 2.2 + 9.5i along c."]}, "run_times": {"this_property": ["r²SCAN single point with independent-particle optics (16 atoms, 200 k-points, 131 empty bands, k·p interpolation between the k-points): 36 min on 4 vCPUs (AMD EPYC)."]}}